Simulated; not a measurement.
{"material": "amorphous SiO₂/largely crystalline HfO₂ with an oxide layer of 75% Tl and 25% Ti", "family": "dipole layers between amorphous silica and largely crystalline hafnia", "design": {"dopant": "Tl", "codopant": "Ti", "share": 25}, "added_cations_1e14_per_cm2": {"Ti": 1.81, "Tl": 5.44}, "method": "Learned potentials made this structure. NEP89 quenched the two films, and PET-MAD relaxed them, and then, with every mass set to 25 u, melted the middle of the stack at 5000 K, held it at 3200 K for 4.5 ps, cooled it to 1400 K in 9 ps and then to 100 K, and relaxed it. r²SCAN at 500 eV (PAW, Γ point, dipole correction) then relaxed it for up to 12 steps, towards 0.12 eV/Å. Atoms tagged 0 stayed where the potentials put them, and those tagged 2 moved as one body. The undoped stacks' and crystalline oxides' values were calculated beforehand in the DFT code, with the same PAW files. A threshold shift is the vacuum step of a blank, which is the same stack with a layer of HfO₂, less this stack's.", "check_against_measurements": "This method missed its check: for six elements, differences between mean shifts were 0.32 V off, where 0.25 was allowed and predicting no change gives 0.44. That supports a large change's direction, and not its size. The other quantities are unchecked. Measured with Ti alone, in other stacks: about +0.25 V for 1 nm of its oxide (Maeng et al., Applied Physics Letters 96, 082905, 2010). No measured shift was compared for Tl.", "limits": "There is no silicon channel, gate metal or fixed charge, and the layer was put at the interface by hand. The potentials have no explicit long-range electrostatics. PET-MAD's energies favour large dipoles more than r²SCAN's do, so it probably exaggerates differences between layers. The slab's free faces can set its gap. The melt's height is fixed by an assumed volume for each oxide, which the added thickness mostly repeats.", "note": "This is one small glass. Its step scatters from glass to glass by 0.6 to 1.2 V, depending on the layer, so only the mean of many is a prediction. A state's shares are as the DFT code divides it among the atoms, and another division would give other shares.", "zero_of_the_shifts": "The blank only adds HfO₂ to HfO₂, which should shift nothing, yet its vacuum step lies 0.26 ± 0.05 V from that of the stack with no layer, for an unknown cause. So the zero of these shifts is unsure by about that much, and those from the blank were mostly more negative than the measured ones.", "threshold_shift_of_all_cells_V": {"mean": -0.962, "standard_error": 0.072, "cells": 125, "mean_from_the_stack_with_no_layer": -0.69}, "r2SCAN": {"vacuum_step_hafnia_less_silica_eV": -0.346, "slab_gap_eV": 3.522, "highest_filled_state_shares": {"O": 0.67, "Si": 0.0, "Hf": 0.03, "Tl": 0.29, "Ti": 0.01}, "lowest_empty_state_shares": {"O": 0.22, "Si": 0.0, "Hf": 0.08, "Tl": 0.01, "Ti": 0.69}, "threshold_shift_V": -1.494, "largest_force_left_eV_per_angstrom": 0.108, "dopants": {"Ti": {"effective_coordination_number": 4.54, "oxygen_bond_angstrom": 1.887, "share_of_its_oxygens_on_Si": 0.1, "share_of_its_oxygens_on_Hf": 0.9}, "Tl": {"effective_coordination_number": 3.68, "oxygen_bond_angstrom": 2.645, "share_of_its_oxygens_on_Si": 0.25, "share_of_its_oxygens_on_Hf": 0.83}}, "Si_O_Si_bridges": 46, "oxygens_on_one_Si": 4, "O_O_bonds": 0}, "structure_from_the_learned_potentials": {"cell_angstrom": [10.5, 10.5, 29.0], "elements": "O Si O Si O O Si Si O Si O Si O O O O Si O O O O Si Si O O O Si O O O O O Si O O O O Si O O O O Si O O Si Si Si O O O Si O O Si O O O O O O Si Si O O O O O Si Si Si Si O Hf O O Hf O O O Hf Hf O O O Hf O Hf O Hf O O Hf O O O O Hf O O O O O Hf Hf O O Hf Hf O O Hf Hf O Hf O O Hf O O O O O O O O Hf O Hf O Hf O O O O O O Hf O O O Hf Hf Hf O Tl Tl Tl Tl Ti O O Tl O Ti O O O Tl", "tags": "001110000111110001010111100110010101011101101011111100110110000000000011112222222112121111212222121111112121222222222121111222211122121211112111111111111111111", "positions_angstrom": [[10.264, 2.8, 5.368], [2.263, 7.018, 6.912], [4.558, 5.58, 12.644], [8.343, 0.481, 13.355], [4.151, 6.998, 10.499], [3.798, 2.827, 8.157], [10.419, 5.594, 7.407], [8.931, 3.667, 5.876], [3.517, 6.931, 5.909], [5.766, 6.61, 13.132], [5.345, 1.764, 9.913], [3.991, 2.623, 9.768], [7.537, 3.781, 11.0], [6.056, 9.697, 10.659], [2.628, 7.058, 8.492], [5.298, 7.05, 7.733], [6.586, 6.3, 8.325], [9.776, 10.23, 13.086], [7.691, 7.498, 8.39], [8.832, 6.217, 10.408], [1.378, 5.684, 6.729], [0.506, 0.613, 12.432], [5.764, 9.617, 12.25], [9.518, 2.604, 9.979], [0.345, 0.327, 10.823], [4.754, 1.205, 6.215], [3.985, 2.627, 6.552], [7.637, 1.099, 9.778], [2.054, 0.071, 12.643], [5.816, 10.239, 8.186], [1.142, 0.468, 5.998], [5.335, 8.135, 12.726], [9.658, 3.0, 8.438], [4.611, 0.231, 12.484], [2.437, 2.69, 6.004], [3.239, 2.383, 13.221], [10.167, 6.987, 8.184], [7.502, 5.401, 10.908], [4.114, 4.094, 10.466], [7.114, 9.953, 13.085], [7.506, 3.908, 5.09], [1.667, 8.48, 10.496], [6.182, 0.416, 9.599], [3.308, 9.922, 7.308], [0.527, 2.054, 13.149], [5.055, 7.336, 6.145], [0.547, 9.534, 9.884], [9.053, 7.389, 9.274], [6.367, 5.703, 9.799], [8.225, 1.693, 12.265], [9.593, 8.769, 9.898], [3.83, 5.518, 11.187], [1.452, 8.335, 6.404], [1.031, 9.946, 8.404], [2.575, 7.214, 10.081], [3.011, 1.678, 10.687], [5.306, 8.948, 5.922], [2.188, 5.846, 11.003], [7.084, 6.068, 12.312], [5.923, 6.235, 5.28], [10.247, 4.506, 8.59], [1.723, 9.815, 6.982], [6.281, 4.722, 5.851], [6.855, 5.044, 7.34], [4.933, 3.802, 5.923], [8.547, 2.899, 7.259], [9.44, 5.187, 6.186], [0.447, 2.175, 7.852], [0.943, 2.064, 6.283], [4.836, 10.209, 6.88], [3.259, 1.126, 12.241], [8.168, 2.28, 10.778], [2.284, 4.199, 14.937], [4.046, 1.544, 17.125], [0.528, 6.349, 23.847], [0.523, 8.791, 23.908], [9.277, 2.403, 23.485], [2.274, 6.398, 21.888], [4.023, 6.348, 23.845], [2.275, 1.151, 21.904], [2.274, 7.644, 23.477], [3.456, 4.704, 16.495], [0.597, 5.556, 20.249], [9.274, 9.123, 22.095], [5.07, 5.872, 17.694], [5.776, 2.403, 23.486], [3.398, 0.911, 15.399], [5.792, 1.276, 19.81], [0.001, 3.008, 15.909], [3.965, 9.166, 18.71], [5.771, 6.402, 21.887], [0.696, 0.48, 15.646], [0.527, 4.986, 22.37], [2.274, 3.869, 22.088], [7.525, 8.791, 23.91], [0.525, 3.548, 23.904], [7.467, 10.251, 20.174], [9.274, 7.647, 23.478], [7.461, 2.279, 19.551], [8.814, 10.388, 17.834], [2.668, 0.195, 18.165], [5.488, 0.242, 18.074], [4.159, 2.291, 19.215], [9.169, 6.19, 19.628], [4.025, 10.238, 22.386], [8.234, 1.047, 14.847], [9.277, 6.399, 21.891], [0.618, 3.714, 17.831], [7.526, 10.239, 22.388], [5.776, 3.874, 22.091], [7.526, 1.106, 23.863], [2.275, 2.401, 23.486], [0.525, 10.238, 22.387], [9.278, 3.869, 22.086], [7.528, 4.985, 22.367], [0.528, 1.104, 23.863], [4.023, 8.789, 23.906], [9.098, 0.989, 19.647], [4.026, 1.103, 23.862], [4.886, 3.254, 16.412], [4.005, 5.31, 20.219], [6.245, 6.584, 14.662], [1.282, 2.954, 19.549], [5.776, 9.127, 22.098], [7.528, 3.548, 23.901], [5.775, 1.155, 21.904], [5.774, 7.645, 23.477], [2.366, 2.754, 17.01], [7.513, 8.8, 18.46], [9.737, 2.2, 18.164], [4.024, 4.985, 22.369], [2.274, 9.124, 22.095], [7.474, 5.147, 20.306], [9.276, 1.15, 21.905], [0.502, 0.24, 20.173], [7.523, 6.351, 23.841], [4.043, 10.433, 20.352], [2.276, 1.336, 19.828], [2.148, 5.263, 17.996], [3.872, 6.356, 15.469], [4.024, 3.546, 23.902], [9.583, 1.231, 16.322], [1.83, 2.188, 14.914], [5.832, 6.205, 19.638], [2.651, 7.743, 19.316], [8.52, 7.498, 15.116], [0.613, 4.897, 13.27], [0.646, 8.712, 17.68], [7.47, 3.886, 17.428], [5.262, 7.178, 16.343], [5.657, 8.202, 19.398], [7.471, 6.728, 18.512], [2.506, 8.971, 14.862], [6.879, 8.352, 16.6], [2.336, 6.034, 19.758], [9.329, 8.131, 19.234], [4.188, 8.57, 16.823], [9.713, 5.136, 18.026], [5.578, 2.978, 13.948]]}, "structure_after_r2SCAN": {"cell_angstrom": [10.5, 10.5, 29.0], "elements": "O Si O Si O O Si Si O Si O Si O O O O Si O O O O Si Si O O O Si O O O O O Si O O O O Si O O O O Si O O Si Si Si O O O Si O O Si O O O O O O Si Si O O O O O Si Si Si Si O Hf O O Hf O O O Hf Hf O O O Hf O Hf O Hf O O Hf O O O O Hf O O O O O Hf Hf O O Hf Hf O O Hf Hf O Hf O O Hf O O O O O O O O Hf O Hf O Hf O O O O O O Hf O O O Hf Hf Hf O Tl Tl Tl Tl Ti O O Tl O Ti O O O Tl", "tags": "001110000111110001010111100110010101011101101011111100110110000000000011112222222112121111212222121111112121222222222121111222211122121211112111111111111111111", "positions_angstrom": [[10.264, 2.8, 5.368], [2.263, 7.018, 6.912], [4.51, 5.541, 12.627], [8.262, 0.455, 13.317], [4.122, 6.971, 10.498], [3.798, 2.827, 8.157], [10.419, 5.594, 7.407], [8.931, 3.667, 5.876], [3.517, 6.931, 5.909], [5.712, 6.573, 13.12], [5.324, 1.752, 9.926], [3.963, 2.6, 9.774], [7.518, 3.775, 10.964], [6.008, 9.68, 10.65], [2.628, 7.058, 8.492], [5.298, 7.05, 7.733], [6.586, 6.3, 8.325], [9.688, 10.2, 13.024], [7.691, 7.498, 8.39], [8.809, 6.206, 10.401], [1.378, 5.684, 6.729], [0.427, 0.584, 12.399], [5.692, 9.579, 12.237], [9.497, 2.593, 9.969], [0.302, 0.33, 10.783], [4.754, 1.205, 6.215], [3.985, 2.627, 6.552], [7.62, 1.086, 9.754], [1.968, 0.04, 12.619], [5.816, 10.239, 8.186], [1.142, 0.468, 5.998], [5.275, 8.094, 12.708], [9.658, 3.0, 8.438], [4.528, 0.181, 12.462], [2.437, 2.69, 6.004], [3.147, 2.335, 13.215], [10.167, 6.987, 8.184], [7.475, 5.393, 10.9], [4.071, 4.071, 10.462], [7.039, 9.924, 13.063], [7.506, 3.908, 5.09], [1.664, 8.48, 10.485], [6.163, 0.407, 9.61], [3.308, 9.922, 7.308], [0.434, 2.021, 13.113], [5.055, 7.336, 6.145], [0.535, 9.523, 9.877], [9.049, 7.376, 9.278], [6.344, 5.698, 9.786], [8.156, 1.678, 12.242], [9.589, 8.755, 9.893], [3.777, 5.491, 11.181], [1.452, 8.335, 6.404], [1.031, 9.946, 8.404], [2.549, 7.193, 10.083], [2.973, 1.646, 10.667], [5.306, 8.948, 5.922], [2.142, 5.826, 10.976], [7.035, 6.054, 12.296], [5.923, 6.235, 5.28], [10.247, 4.506, 8.59], [1.723, 9.815, 6.982], [6.281, 4.722, 5.851], [6.855, 5.044, 7.34], [4.933, 3.802, 5.923], [8.547, 2.899, 7.259], [9.44, 5.187, 6.186], [0.447, 2.175, 7.852], [0.943, 2.064, 6.283], [4.836, 10.209, 6.88], [3.184, 1.087, 12.228], [8.137, 2.272, 10.759], [2.132, 4.135, 14.923], [3.913, 1.449, 17.097], [0.367, 6.239, 23.808], [0.361, 8.68, 23.87], [9.116, 2.293, 23.447], [2.112, 6.288, 21.849], [3.862, 6.238, 23.806], [2.113, 1.04, 21.865], [2.112, 7.534, 23.438], [3.336, 4.627, 16.473], [0.442, 5.451, 20.206], [9.113, 9.013, 22.056], [4.924, 5.778, 17.658], [5.615, 2.292, 23.447], [3.264, 0.821, 15.368], [5.64, 1.168, 19.783], [-0.134, 2.927, 15.885], [3.813, 9.062, 18.661], [5.61, 6.292, 21.849], [0.567, 0.407, 15.609], [0.366, 4.875, 22.331], [2.113, 3.758, 22.05], [7.364, 8.681, 23.871], [0.364, 3.437, 23.866], [7.309, 10.147, 20.13], [9.113, 7.536, 23.44], [7.304, 2.168, 19.523], [8.663, 10.299, 17.793], [2.523, 0.096, 18.116], [5.332, 0.131, 18.036], [4.012, 2.176, 19.187], [9.006, 6.091, 19.6], [3.863, 10.127, 22.347], [8.14, 1.003, 14.813], [9.116, 6.288, 21.852], [0.491, 3.629, 17.814], [7.365, 10.128, 22.35], [5.615, 3.763, 22.052], [7.365, 0.995, 23.824], [2.114, 2.29, 23.448], [0.363, 10.127, 22.348], [9.117, 3.758, 22.048], [7.367, 4.875, 22.329], [0.367, 0.993, 23.824], [3.862, 8.679, 23.868], [8.944, 0.892, 19.607], [3.865, 0.993, 23.823], [4.75, 3.16, 16.371], [3.844, 5.221, 20.179], [6.174, 6.528, 14.648], [1.151, 2.848, 19.52], [5.615, 9.017, 22.06], [7.367, 3.438, 23.862], [5.614, 1.044, 21.865], [5.613, 7.535, 23.438], [2.242, 2.675, 16.982], [7.36, 8.708, 18.433], [9.6, 2.113, 18.143], [3.863, 4.874, 22.331], [2.112, 9.013, 22.057], [7.307, 5.039, 20.256], [9.114, 1.039, 21.866], [0.348, 0.124, 20.118], [7.362, 6.24, 23.802], [3.886, 10.316, 20.309], [2.123, 1.218, 19.8], [2.0, 5.184, 17.954], [3.793, 6.236, 15.401], [3.863, 3.436, 23.864], [9.462, 1.148, 16.306], [1.713, 2.116, 14.898], [5.67, 6.116, 19.613], [2.484, 7.659, 19.272], [8.434, 7.456, 15.135], [0.443, 4.751, 13.265], [0.473, 8.648, 17.678], [7.359, 3.808, 17.412], [5.138, 7.089, 16.313], [5.492, 8.107, 19.368], [7.309, 6.639, 18.485], [2.357, 8.931, 14.865], [6.739, 8.277, 16.574], [2.178, 5.944, 19.725], [9.171, 8.032, 19.208], [4.025, 8.459, 16.773], [9.556, 5.031, 17.999], [5.477, 2.95, 13.948]]}, "run_times": ["melt and quench of 2 cells with the learned potential PET-MAD, 64 runs (159 atoms): 1,997 to 5,311 s each on 4 vCPUs (AMD EPYC, Intel Xeon).", "r²SCAN relaxation, 125 runs (159 atoms): 112 to 1,273 s each on 16 vCPUs (AMD EPYC, Intel Xeon).", "HSE06 single point, 4 runs (159 atoms): 459 to 720 s each on 16 vCPUs (AMD EPYC)."]}